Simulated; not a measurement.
{"formula": "TmPO4", "space_group": "I4_1/amd", "property": "the optical frequencies, with the atoms that move in each", "method": {"name": "lattice dynamics at Γ, starting from the crystal as relaxed in revPBE+D3", "program": "our DFT code", "run_in": "revPBE+D3", "as_run": ["Our DFT code calculated the vibrations at Γ by perturbation theory in revPBE+D3, for the relaxed crystal."], "in_general": "The harmonic frequencies at the zone centre of the primitive cell are calculated in the ground state's own method and magnetic order, for a metal or an insulator. They leave out the longitudinal shift, anharmonicity and the rest of the zone, so they can't show that a crystal is stable. Against 15 or more crystals' measurements, r²SCAN's and HSE06's highest frequency was typically 2 or 3% off, more if soft. Our DFT code gives the force constants, or VASP the forces on displaced atoms, from which our own scripts take them. The scripts impose the crystal's symmetry and the acoustic sum rule, and find the modes.", "caveats": ["Our PAW files hold the 4f electrons of Tm in the core, as those of a trivalent ion, so its 4f moments and levels are left out unless a method treats that shell by name."]}, "notes": ["Our DFT code calculated the vibrations at Γ by perturbation theory in revPBE+D3, for the relaxed crystal."], "values": {"lowest_optical_vibration_at_Γ_in_cm⁻¹": 104, "highest_vibration_at_Γ_without_the_longitudinal_shift_in_cm⁻¹": 1038}, "structure": {"origin_choice": 2, "cell": {"a": 6.825, "c": 5.988}, "sites": [["Tm", "4a", 0, 0.75, 0.125], ["P", "4b", 0, 0.25, 0.375], ["O", "16h", 0, 0.0727, 0.2126]], "relaxed_in": "revPBE+D3", "starting_structure": "a measured one from the Crystallography Open Database"}, "notes_on_the_results": {"notes": ["Optical vibrations at Γ in cm⁻¹, each with the element that has the largest share of its kinetic energy: 104 (100% O), 130 (×2, 80% Tm), 135 (96% Tm), 176 (×2, 80% O), 196 (×2, 50% O), 228 (100% O), 252 (55% O), 297 (×2, 70% O), 307 (67% O), 308 (100% O), 332 (×2, 96% O), 403 (100% O), 465 (100% O), 491 (×2, 71% O), 542 (100% O), 553 (×2, 78% O), 611 (65% O), 635 (70% O), 962 (100% O), 965 (×2, 59% O), 977 (100% O), 997 (×2, 60% O), 1035 (56% O), 1038 (61% O). In a polar crystal these are the transverse frequencies.", "Each element's frequency in cm⁻¹, if one of its atoms moved in every primitive cell, all in step, with the other atoms held, as a root mean square over sites and directions: Tm 149, P 715 and O 582. The root mean square of all the frequencies at Γ, with the three acoustic ones as zero, is 561 cm⁻¹."]}, "run_times": {"this_calculation": ["Our DFT code, revPBE+D3 DFPT Γ-point phonons with their ground state (12 atoms, 4×4×4 k-mesh): 34 s on 4 vCPUs (AMD EPYC)."]}}